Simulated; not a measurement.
{"formula": "CoSi2", "space_group": "Fm-3m", "property": "dilute substitutional solute", "of": {"solute": "Se"}, "method": {"name": "r²SCAN supercell, relaxed in a fixed cell and corrected for its strain", "program": "dft", "known_error": "In pure non-magnetic metals, plain r²SCAN missed 22 measured heats of solution by 0.13 eV on average and up to 0.5, 32 changes of volume by 0.6 Å³ and up to 3.8, with transition metals' the worst, and 18 bindings with a vacancy by 0.07 eV and up to 0.2, and all three heats at saturation were 0.3 to 0.7 eV too high; no compound was checked."}, "notes": ["One atom of Se took the place of one of Si or Co in a supercell of 60 atoms that repeats every 9.9 Å, and the atoms were relaxed in the fixed cell. Each of two unlike sites was calculated.", "No site between the atoms was calculated. Each relaxation kept its starting symmetry, so a lower form with less would have been missed. Zero-point motion and the entropy of vibrations are left out."], "values": {"replaces": "Si", "heat_of_solution_from_its_element_eV": 1.11, "chemical_potential_of_the_replaced_atom_for_that_heat_from_its_element_eV": -0.25, "heat_of_solution_at_saturation_eV": 1.76, "change_of_volume_Å3_per_solute_atom": 4.4, "strongest_binding_with_a_neighbouring_vacancy_that_is_not_rare_at_that_chemical_potential_eV": 0.32, "that_vacancy_is_of": "Co"}, "structure": {"cell": {"a": 5.315}, "sites": [["Co", "4a", 0, 0, 0], ["Si", "8c", 0.25, 0.25, 0.25]], "relaxed_in": "r²SCAN", "starting_structure": "a measured one from the Crystallography Open Database"}, "ground_state": {"method": "r²SCAN", "program": "dft", "energy_above_hull_meV_per_atom": 0, "magnetic_order": "none"}, "notes_on_the_results": {"notes": ["Its heat of solution on Si is 1.11 eV, counted from trigonal Se (space group P3_121). That is for the growth of the host that favours the solute most, with a chemical potential, counted from the element at 0 K, of −0.25 eV for Si, in equilibrium with solid CoSi from the Materials Project. It would be 1.37 eV on Co, in the growth that favours each. So those differences aren't site preferences. In a growth in which the host is poorest in Si, the Se prefers the site of Si to that of Co by 0.76 eV. In a growth in which the host is poorest in Co, the Se prefers the site of Si to that of Co by 0.02 eV. At saturation the heat on Si is 1.76 eV, with chemical potentials, counted from the elements at 0 K, of −0.65 eV for Se and −0.25 eV for Si, in equilibrium with solid CoSi from the Materials Project and solid SiSe₂ from the Materials Project. The higher that is, the less dissolves.", "Relaxing moves the nearest atoms: 4 Co by 0.02 Å inwards on average; 6 Si by 0.11 Å outwards on average. By the cell's stress and the host's bulk modulus, each atom of Se would swell the crystal by 4.4 Å³, or 35% of a mean atom's volume. For the fixed cell's strain, 0.01 eV has been taken off its energy there. No moment was put on the solute.", "Its binding energy with a vacancy of Co at 2.30 Å is 0.32 eV, so they attract. There the Se, which is on Si, moves 0.20 Å towards the empty site. With other neighbours it is 0.53 eV for Si at 2.66 Å. Each is counted from the solute and the vacancy in cells of their own, with every cell corrected for its strain. A lone vacancy takes 1.30 eV on Co and 2.09 eV on Si, in the growth for which the heat of solution is given. A kind that takes over 0.3 eV more than the cheapest is rare, and its binding doesn't count."]}, "run_times": {"this_property": ["Choice of a supercell: 4 s on 16 vCPUs (Intel Xeon).", "r²SCAN single point, 10 runs: from 14 s (3 atoms, 3,840 k-points) to 9.5 min (59 atoms, 192 k-points) on 4 vCPUs, summing to 26 min.", "r²SCAN single point, 4 runs: from 44 s (60 atoms, 192 k-points) to 5.6 min (59 atoms, 192 k-points) on 16 vCPUs, summing to 11 min.", "r²SCAN single point (59 atoms, 3×3×3 k-mesh, spin-polarised): 6 s on one H100 GPU.", "r²SCAN relaxation in a fixed cell, 6 runs (60 atoms, 3×3×3 k-mesh): from 65 s to 3.9 min (both of those: 5 steps) on 4 vCPUs, summing to 13 min.", "r²SCAN relaxation in a fixed cell, 5 runs (3×3×3 k-mesh): from 28 s (60 atoms, 4 steps) to 64 s (59 atoms, 6 steps) on 16 vCPUs, summing to 3.6 min.", "r²SCAN relaxation in a fixed cell (59 atoms, 3×3×3 k-mesh, 4 steps): 3 s on one H100 GPU.", "Together these used 6.4 vCPU-hours and 9 s of an H100.", "Its runs, timed or not, include those on the perfect crystal, but not any shared ones behind its elements' energies and its competing phases."]}}